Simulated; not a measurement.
{"formula": "ZrTeSeS", "space_group": "P2_1/m", "property": "optical response and colour of a metal", "method": {"name": "r²SCAN+rVV10", "program": "dft", "known_error": "In our tests on 21 metals, its reflectance near 633 nm missed the measured one by 4 percentage points in the median, but by 19 to 28 in copper, TiN and AuAl₂, and in an earlier test by 38 in VN."}, "notes": ["The spectrum is that of independent particles, without local fields or spin–orbit coupling. The free electrons' damping isn't calculated, but taken as 0.1 eV. The transitions between bands are smeared by 0.1 eV, and their lifetimes, which would smooth peaks and dips, are left out.", "A reflectance is a flat surface's at normal incidence, and the colour is that of its mirror reflection in daylight. They and ε are means over polarisations. The film is free-standing and has that mean ε, and the sunlight is AM1.5G. The sphere is far smaller than the wavelength, and a value for a range is a mean over photon energy.", "Local fields would change ε most for light polarised perpendicular to its layers."], "caution": "The crystal's structure or ground state is in some doubt; see the notes after the results.", "structure": {"cell": {"a": 5.348, "b": 3.793, "c": 9.842, "beta": 100.53}, "sites": [["Zr", "2e", 0.209, 0.25, 0.3605], ["Te", "2e", 0.6371, 0.25, 0.8473], ["Se", "2e", 0.089, 0.25, 0.7935], ["S", "2e", 0.73, 0.25, 0.455]], "relaxed_in": "r²SCAN+rVV10", "starting_structure": "a calculated one from the Open Quantum Materials Database"}, "values": {"unscreened_plasma_energy_of_free_electrons_eV": null, "polarisation_of_plasmon_and_onset": "none, as they are those of the mean ε", "lowest_plasmon_eV": null, "interband_onset_eV": 0.57, "reflectance_percent": {"450 nm": 41, "550 nm": 41, "633 nm": 42, "650 nm": 42}, "permittivity_at_633_nm": {"ε1": 6.2, "ε2": 12}, "interband_ε2": {"0.5 eV": 0.74, "0.75 eV": 2.7, "1 eV": 5.9, "1.25 eV": 9.5, "1.5 eV": 16, "2 eV": 11, "3 eV": 11, "5 eV": 9.7}, "colour_CIELAB": {"L*": 70, "a*": 1, "b*": 0, "C*": 1}, "sunlight_absorbed_by_an_opaque_piece_percent": 60, "daylight_through_a_10_nm_film_percent": 41, "width_of_hyperbolic_range_eV": 0.0, "absorption_of_a_small_sphere_in_water_um2_per_um3": {"400 to 700 nm": 8.8, "700 to 1350 nm": 1.7}, "mean_interband_ε2_from_800_to_2500_nm": 6.8}, "ground_state": {"method": "r²SCAN+rVV10", "program": "dft", "energy_above_hull_meV_per_atom": 53, "magnetic_order": "none"}, "notes_on_the_results": {"notes": ["In this method it is a semimetal, whose few free carriers depend on how the Fermi level is smeared. Their plasma energy comes out about 0.8 eV (1.1 along a, 0.7 along b and 0.3 perpendicular to the ab plane), which is too rough to count as a value, and the plasmon gets none either.", "Up to 8 eV, the mean ε₂ of the transitions between bands has local peaks of 20 at 1.6 eV and 12 at 3.4 eV. It first reaches 1 at 0.57 eV.", "At 633 nm, by axis, ε is −5.8 + 30i along a, 12 + 2.8i perpendicular to the ab plane and 12 + 3.2i along b. Depending on the polarisation, the reflectance runs from 31 to 63%, a contrast of 32 points.", "The absorption of a small sphere of it in water has no strong, clear peak between 0.5 and 5 eV, but rises to 47 μm² per μm³ by 5 eV. The sphere's plasmon needs ε₁ near −3.5 and a small ε₂.", "From 4.58 eV to 6.23 eV, ε₁ is negative for one polarisation and positive for another, and that is the widest of several such stretches. But to count as hyperbolic it has to be larger in size than ε₂ in both, and no such range is 0.05 eV wide. Within that stretch it comes nearest at 5.49 eV, where ε is −3.3 + 10i at 9° from a and 2.8 + 8.5i nearly perpendicular to the ab plane.", "The remaining notes are on the crystal's structure and ground state.", "The ground state's bands, in r²SCAN+rVV10, touch or overlap only slightly, and that functional can close a real gap."]}, "run_times": {"this_property": ["r²SCAN+rVV10 single point with independent-particle optics (8 atoms, 288 k-points, 116 bands, k·p interpolation between the k-points): 33 s on 16 vCPUs (AMD EPYC)."]}}